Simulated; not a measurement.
{"formula": "ZnGeO3", "space_group": "R-3", "property": "point defect", "of": {"defect": "Cl on O's site"}, "method": {"name": "HSE06 supercell at one k-point, with the atoms held where r²SCAN left them after a search in PBEsol, and corrected for its size", "program": "VASP 6.6.1, with our DFT code for the band gap and the permittivities, and pydefect 0.10.1 for the correction", "known_error": "Twenty donors' levels were 0.13 eV from measured ones on average, but the eight deeper than 0.1 eV were 0.3 off and the worst 1.2."}, "notes": ["Charges from +1 to −1 were calculated, in a supercell of 80 atoms whose images lie 9.9 Å apart. There, at one mean-value k-point, away from Γ, VASP relaxed nine defect structures with PBEsol, and then, with r²SCAN, the best at each charge that the defect held. A relaxation stops, often at its first step in the second functional, once it is predicted to gain under 4 meV more in the first or 8 meV in the second, and that gain is counted. One that runs out of steps may have up to 50 meV left. The size correction (after Kumagai and Oba) uses a static permittivity of 11.9 to 18.6 by axis.", "Only the nearest neighbours are listed, so longer bonds may be left out.", "The remaining notes are on the crystal's structure and ground state.", "The gap in r²SCAN is typically 20 to 30% too narrow, by our tests."], "caution": "Some of these results are doubtful; see the notes after them.", "structure": {"cell": {"a": 4.966, "c": 13.852}, "sites": [["Zn", "6c", 0, 0, 0.1326], ["Ge", "6c", 0, 0, 0.3437], ["O", "18f", 0.015, 0.3765, 0.9237]], "relaxed_in": "r²SCAN", "starting_structure": "a calculated one from the Materials Project"}, "values": {"host_band_gap_eV": 4.42, "stable_charges": [1, 0], "transition_levels": [{"charges": "+1/0", "above_valence_band_eV": 4.4, "below_conduction_band_eV": 0.02, "kind": "shallow donor"}]}, "ground_state": {"method": "r²SCAN", "program": "our DFT code", "energy_above_hull_meV_per_atom": 16, "magnetic_order": "none"}, "notes_on_the_results": {"notes": ["VASP then ran HSE06 on two of the defect's structures and on the perfect cell, with the atoms held. Those are the states that were stable in r²SCAN or might become so, and the hybrid hasn't tested any other charge. The valence-band top is the perfect cell's highest level, moved by r²SCAN's step from its k-point to the true top, and the gap of 4.4 eV is HSE06's by our DFT code.", "As the Fermi level rises through the gap, the defect's charge goes from +1 to 0. (+1/0) is shallow: no deeper state of its electron was found, and a hydrogen-like model with a calculated band mass of 0.26 free-electron masses binds it by roughly 0.019 eV. No negative state was found to be stable in the gap.", "Counting from the valence-band top, the study from r²SCAN's energies, in the same gap, has (+1/0) shallow, about 0.019 eV from the conduction-band bottom by a hydrogen-like model.", "At a charge of +1, it has 2 Zn at 2.25 to 2.40 Å, 2 Ge at 2.27 to 2.42 Å and 1 O at 2.74 Å, where O had 2 Ge at 1.87 to 1.93 Å and 2 Zn at 1.99 to 2.30 Å, and lies 0.4 Å off the site.", "In HSE06 some of the charge is in a band at a charge of 0, so that state is left out.", "At a charge of −1 the extra electrons spread widely from each of the search's usual starting structures that settled in PBEsol, whose conduction band lies too low. So four distorted starting structures were relaxed again at a k-point where that band lies 0.86 eV higher. The lowest structure that kept those electrons localised was relaxed in r²SCAN at the usual k-point, and kept them there too.", "These further numbers aren't settled. A state at a charge of 0 isn't counted, since some of the charge is in a band. If it is counted, then by HSE06's own states, at +1 and 0, (+1/0) lies 0.87 eV inside the conduction band. The energy of so spread an electron depends on the cell. At its one k-point, the perfect crystal's lowest empty level lies 1.14 eV above the conduction-band bottom, and the electron gains up to 0.17 eV by exchange with itself.", "A shallow level's depth isn't the hybrid's own, since the model takes its mass and permittivity from the study in r²SCAN. HSE06 often makes so wide a gap too narrow, by a few tenths of an eV or, in the widest, by over 2 eV, so levels may lie further from one edge or both than is given, and one just inside the true gap may be missed.", "The remaining notes are on the crystal's structure and ground state.", "Learned potentials relaxed some other structures of this formula and put them higher, and DFT didn't calculate them, so one may still be lower."]}, "run_times": {"this_property": ["Our DFT code, r²SCAN single point (10 atoms, 98 k-points): 5 s on 4 vCPUs (Intel Xeon 6975P-C).", "Our DFT code, HSE06 single point with band energies (10 atoms, 4×4×4 k-mesh, bands at 1 k-point): 23 s on 16 vCPUs (AMD EPYC).", "Our DFT code, r²SCAN single point with band energies (10 atoms, 6×6×6 k-mesh, bands at 4 k-points): 7 s on 4 vCPUs (Intel Xeon Platinum 8175M).", "Our DFT code, r²SCAN DFPT Γ-point phonons, permittivity and Born charges with their ground state (10 atoms, 98 k-points, further k-points of its own for the field's response): 24 s on 4 vCPUs (AMD EPYC).", "pydefect, finite-size charge corrections, 14 runs: 2 to 4 s each on 4 vCPUs (AMD EPYC), summing to 39 s.", "Its runs, timed or not, include those on the perfect crystal, and the semilocal search for the defect's structures."]}}